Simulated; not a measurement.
{"formula": "KSr(CO3)F", "space_group": "P-6m2", "property": "band gap under pressure", "method": {"name": "r²SCAN, from cells of slightly less and more volume with the shape and atoms relaxed, at 0 K", "program": "dft", "known_error": "In our tests of r²SCAN on nine mostly stiff crystals without moments, the gap's dE/d ln V was on average 1.0 eV from the measured one and its dE/dP 7 meV per GPa, though a soft crystal's error per GPa can be many times that."}, "notes": ["The remaining notes are on the crystal's structure and ground state.", "The gap in r²SCAN is typically 20 to 30% too narrow, by our tests."], "values": {"gap_slope_with_pressure_meV_per_GPa": 55.5, "gap_slope_with_log_volume_eV": -2.78, "least_direct_gap_slope_with_log_volume_eV": -2.78, "hydrostatic_bulk_modulus_GPa": 50.0}, "structure": {"cell": {"a": 5.247, "c": 4.71}, "sites": [["K", "1a", 0, 0, 0], ["Sr", "1d", "1/3", "2/3", 0.5], ["C", "1f", "2/3", "1/3", 0.5], ["O", "3k", 0.8086, 0.1914, 0.5], ["F", "1c", "1/3", "2/3", 0]], "relaxed_in": "r²SCAN", "starting_structure": "a measured one from the Crystallography Open Database"}, "ground_state": {"method": "r²SCAN", "program": "dft", "energy_above_hull_meV_per_atom": 8, "band_gap_eV": 4.72, "magnetic_order": "none"}, "notes_on_the_results": {"notes": ["With 2% less and more volume (steps of 0.02 in ln V), and the shape and atoms relaxed, the pressure changes by +1.05 and −0.95 GPa, which is a bulk modulus of 50.0 GPa. Each 1% of volume changes a by 0.33% and c by 0.35%.", "The r²SCAN gap changes by +55 meV when squeezed and by −56 meV when stretched, so dE/d ln V is −2.78 eV and dE/dP is 55.5 meV per GPa.", "The gap stays direct, so the least direct gap has nearly the same slope."]}, "run_times": {"this_property": ["r²SCAN relaxation in a fixed cell, 5 runs (7 atoms, 392 k-points): from 11 s (1 step) to 17 s (3 steps) on 4 vCPUs (AMD EPYC), summing to 67 s.", "r²SCAN single point with band energies, 3 runs (7 atoms, 5×5×5 k-mesh, bands at 28 k-points): 7 to 9 s each on 4 vCPUs (AMD EPYC), summing to 24 s.", "Together these used 6.1 vCPU-minutes."]}}